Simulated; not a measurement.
{"formula": "Ca5(PO4)3F", "space_group": "P6_3/m", "property": "relaxed structure and ground state", "method": {"name": "PBE", "program": "dft", "in_general": "The crystal is relaxed with density functional theory in a plane-wave PAW code, using PBE, a GGA functional, with spin. DFT starts from a learned potential's guess (PET-MAD or PET-OMat) where that lies near the starting structure, and from the starting structure too where the guess goes far. A few collinear magnetic orders are tried wherever a moment survives, and the relaxation keeps the starting symmetry unless such an order lowers it. All this is at 0 K, for perfectly ordered crystals, without zero-point energy, spin–orbit coupling, a Hubbard U or long-range dispersion forces."}, "structure": {"cell": {"a": 9.503, "c": 6.913}, "sites": [["Ca", "4f", "1/3", "2/3", 0.0011], ["Ca", "6h", 0.0004, 0.2453, 0.25], ["P", "6h", 0.3984, 0.3694, 0.25], ["O", "6h", 0.1574, 0.6708, 0.25], ["O", "6h", 0.5345, 0.1229, 0.25], ["O", "12i", 0.0837, 0.3406, 0.5693], ["F", "2a", 0, 0, 0.25]], "relaxed_in": "PBE", "starting_structure": "a measured one from the Crystallography Open Database", "before_relaxation": {"space_group": "P6_3/m", "cell": {"a": 9.372, "c": 6.883}, "sites": [["Ca", "4f", "1/3", "2/3", 0.0011], ["Ca", "6h", 0.0071, 0.249, 0.25], ["P", "6h", 0.3984, 0.369, 0.25], ["O", "6h", 0.1575, 0.6731, 0.25], ["O", "6h", 0.5335, 0.1211, 0.25], ["O", "12i", 0.084, 0.3411, 0.5708], ["F", "2a", 0, 0, 0.25]]}}, "values": {"volume_Å3_per_atom": 12.87, "density_g_per_cm3": 3.1, "formation_energy_eV_per_atom": -2.987, "band_gap_eV": 5.53, "least_direct_gap_eV": 5.58, "magnetic_order": "none"}, "measured": ["Measured at an unlisted temperature: a = 9.372 Å and c = 6.883 Å (source paper unknown; COD 2104755). The relaxed volume is 3.3% larger. In the measured cell, the relaxed fractional coordinates put every atom within 0.06 Å of its measured place."], "notes_on_the_results": {"notes": ["Relaxed Ca₅(PO₄)₃F: space group P6_3/m, 42 atoms in the primitive cell, 12.87 Å³ per atom, 3.10 g/cm³", "Neighbours: Ca1 has 9 O (3 at 2.41, 3 at 2.46 and 3 at 2.85 Å). Ca2 has 1 F at 2.33 Å and 6 O (5 at 2.37 to 2.48 and 1 at 2.80 Å) [distorted CaFO₆ pentagonal bipyramid]. P has 4 O (1 at 1.55 and 3 at 1.56 Å). O1 and O3 have 1 P at 1.55 to 1.56 Å and 3 Ca (2 at 2.37 to 2.48 and 1 at 2.80 to 2.85 Å). O2 has 1 P at 1.56 Å and 3 Ca (1 at 2.39 and 2 at 2.46 Å). F has 3 Ca at 2.33 Å. The shortest Ca–P distance is 3.06 Å and Ca–Ca 3.44 Å.", "Formation energy: −2.987 eV per atom, from fcc Ca (space group Fm-3m), black P (space group Cmce; measured enthalpies start from red P or else from white P, which lies higher), O₂ molecules and F₂ molecules.", "Magnetism: no moments survive from a start with parallel spins.", "Band gap (PBE): 5.53 eV, indirect, from a point near k = (0.2, 0.13, 0) to Γ. At their nearest, the two edges' k-points lie 0.22 Å⁻¹ apart. The least direct gap is 5.58 eV, at Γ. Here k is in the reciprocal axes of the conventional cell."]}, "run_times": {"this_calculation": ["The learned potential PET-MAD, first guess at the structure, which DFT may not use (42 atoms): 18 s on 4 vCPUs (Intel Xeon).", "PBE single point (42 atoms, 36 k-points, spin-polarised): 36 s on 4 vCPUs (Intel Xeon).", "PBE single point (42 atoms, 96 k-points): 7 s on 16 vCPUs (AMD EPYC).", "PBE relaxation (42 atoms, 36 k-points, 7 steps): 14 s on 16 vCPUs (Intel Xeon).", "PBE single point with band energies, 2 runs (42 atoms, 36 k-points): 11 s (bands at 17 k-points) and 23 s (bands at 49 k-points) on 16 vCPUs.", "Together these used 18 vCPU-minutes."]}}